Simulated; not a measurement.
{"subject": "Segregation of W in place of Si to the (103)[010] symmetric tilt boundary of WSi2 (C11b)", "series": ["Guests in place of Si at the (103)[010] symmetric tilt boundary of WSi2 (C11b), in which the guest changes", "W in place of Si at the grain boundaries of WSi2 (C11b), in which the boundary changes"], "method": "Plane-wave PAW r²SCAN, at a cutoff of 330 eV, with no spin–orbit coupling, zero-point energy or entropy. The periodic cell has 210 sites and one guest for every 1.00 nm² of the boundary, 10.1 Å from its images. Its size is fixed, and its second boundary, whose atoms are held, is 14.2 Å away. The learned potential PET-MAD proposed forms at the boundary from 36 starts. r²SCAN relaxed 4 of those forms, mostly the likeliest to be lowest. The perfect crystal, in a cell of 81 sites, was searched likewise. A guest beside a vacancy wasn't tried, and a large one may lie lower there. Relaxations ran to 0.015 eV/Å, looser than the program's default, on 4 k-points with a Gaussian smearing of 0.25 eV. Each energy is a single point on 19 k-points, at a smearing of 0.15 eV, with a search for lower electronic states, extrapolated to no smearing. In those the program solves a few k-points and interpolates to the rest, which isn't its default, and the search's trials take a coarser mesh. The other cells' meshes are about as dense. The other methods are such single points on r²SCAN's lowest structures, scaled to their own volume of WSi2: PBEsol (330 eV, lengths × 0.9988) and RPBE (330 eV, lengths × 1.011). Neighbours are an element's atoms up to 1.25 times as far as its nearest. A segregation energy is a form's energy less that of the guest's lowest form in the perfect crystal, so a negative one means that the boundary binds it. The perfect crystal's lowest form was also relaxed in r²SCAN in a cell of 432 sites. That changes its lowest energy by -0.16 eV in r²SCAN, -0.10 eV in PBEsol and -0.10 eV in RPBE, and the segregation energies count from there. Whether the guest would dissolve or precipitate isn't tested.", "known_errors": "In our tests on 6 cases in conducting compounds, twice the area moved the lowest segregation energy by 0.03 eV on average (3% of the mean size, and at most 0.05 eV), and the change in the work of separation by 0.02 eV on average (2% of the mean size, and at most 0.03 eV). Harder searches on other potentials found a form over 0.05 eV lower, in the bulk or at the boundary, in 1 of 20 random cases, and on the faces in 1 of 20. The wider cells were of NiAl, RuAl and TiN, the searches were in those, ZrN and TaN, and neither had a silicide or an antisite. In MoSi2 and WSi2 a defect's energy can converge slowly with the cell's size. So a weak binding's sign may differ at a lower coverage. ", "lab_check": "Too few measurements could be compared to pass or fail our segregation energies in conducting compounds. Against the only one, a loosely measured free energy in NiAl, r²SCAN bound the guest too strongly, by 438% of the measured size.", "clean_boundary": {"method": "r²SCAN", "crystal": "C11b", "disorientation_deg": 78.16, "energy_J_m2": 0.89, "excess_volume_A": 0.03, "work_of_separation_J_m2": 4.23, "roomiest_hole_radius_A": 1.75, "roomiest_hole_radius_in_the_bulk_A": 1.74, "repeat_in_coincidence_cells": 1, "found_by": "A search of 1,704 trials on interatomic potentials, ranked by the learned PET-MAD, varied the grains' slide, the boundary's number of atoms and its repeat, at the crystal's composition. r²SCAN relaxed the lowest candidates, and this is the lowest of those that ended soundly, or the simplest that ties with it."}, "in_the_perfect_crystal": [{"form": "in place of Si", "r²SCAN": {"site_without_the_guest": {"neighbours": "9 Si at a mean 2.88 Å and 5 W at a mean 2.61 Å", "Voronoi_volume_A3": 13.4}, "guest_to_neighbours_A": {"Si": [2.6, 2.65, 2.67, 2.67, 2.7, 3.16, 3.16, 3.24, 3.24], "W": [2.61, 2.62, 2.64, 2.64, 2.67]}, "guest_Voronoi_volume_A3": 13.9, "largest_move_of_the_host_A": 0.06, "guest_Bader_charge_e": 0.38}}], "at_the_boundary": [{"form": "in place of Si, on the plane", "such_places_per_nm2": 5.02, "r²SCAN": {"site_without_the_guest": {"neighbours": "6 Si at a mean 2.82 Å and 6 W at a mean 2.62 Å", "Voronoi_volume_A3": 13.5}, "guest_to_neighbours_A": {"Si": [2.54, 2.6, 2.69, 2.69, 3.07, 3.12, 3.12], "W": [2.62, 2.62, 2.67, 2.73, 2.74, 2.77]}, "guest_Voronoi_volume_A3": 14.0, "largest_move_of_the_host_A": 0.09, "guest_Bader_charge_e": 0.31, "segregation_energy_eV": -1.8}}, {"form": "in place of Si, 2.0 Å from the plane", "such_places_per_nm2": 10.05, "r²SCAN": {"site_without_the_guest": {"neighbours": "9 Si at a mean 2.89 Å and 5 W at a mean 2.62 Å", "Voronoi_volume_A3": 13.5}, "guest_off_that_site_A": 0.35, "guest_to_neighbours_A": {"Si": [2.5, 2.5, 2.66, 2.76, 2.8, 2.81], "W": [2.53, 2.53, 2.77, 2.86, 2.86]}, "guest_Voronoi_volume_A3": 13.9, "largest_move_of_the_host_A": 0.15, "guest_Bader_charge_e": 0.25, "segregation_energy_eV": -1.21}}, {"form": "in place of Si, on the plane", "such_places_per_nm2": 5.02, "r²SCAN": {"site_without_the_guest": {"neighbours": "4 W at a mean 2.62 Å and 10 Si at a mean 2.86 Å", "Voronoi_volume_A3": 13.6}, "guest_to_neighbours_A": {"Si": [2.54, 2.54, 2.69, 2.69, 2.69, 2.69, 3.13, 3.13], "W": [2.57, 2.57, 2.8, 2.8]}, "guest_Voronoi_volume_A3": 14.0, "largest_move_of_the_host_A": 0.11, "guest_Bader_charge_e": 0.32, "segregation_energy_eV": -1.21}}, {"form": "in place of Si, 2.0 Å from the plane", "such_places_per_nm2": 10.05, "r²SCAN": {"site_without_the_guest": {"neighbours": "9 Si at a mean 2.88 Å and 5 W at a mean 2.61 Å", "Voronoi_volume_A3": 13.5}, "guest_to_neighbours_A": {"W": [2.59, 2.59, 2.65, 2.68, 2.68], "Si": [2.6, 2.66, 2.66, 2.72, 2.72, 3.13, 3.2, 3.2]}, "guest_Voronoi_volume_A3": 14.0, "largest_move_of_the_host_A": 0.08, "guest_Bader_charge_e": 0.35, "segregation_energy_eV": -0.51}}], "lowest_form": {"segregation_energy_eV": {"r²SCAN": -1.8, "PBEsol": -1.77, "RPBE": -1.7}, "agreement": "The methods agree on the sign. In r²SCAN, PBEsol and RPBE the boundary binds the guest. They span 0.10 eV, or 6% of the largest."}, "cohesion": {"method": "The cell is parted at the weakest cut that was found for the clean boundary (others may be as weak) by 13 Å of vacuum, with a dipole correction, and relaxed. The change in the work of separation is the guest's energy on the faces less that in its lowest form at the boundary (Rice and Wang's measure), so a positive one strengthens it and a negative one embrittles it. This is ideal brittle parting, with no plasticity, and it matters only as far as the guest gathers there. r²SCAN relaxed 3 of the potential's forms on the faces.", "lab_check": "Too few measurements could be compared to pass or fail our changes to cohesion in conducting compounds. r²SCAN had the right sign for 0 of 2 guests that mechanical tests find to strengthen NiAl's boundaries, or for 2 of 2 with the guest left where the cut finds it. No other compound was checked.", "with_the_guest_in_its_lowest_form_on_or_just_under_either_face": {"form": "in place of Si, in the outermost plane of a face that ends in Si and W", "r²SCAN": {"site_without_the_guest": {"neighbours": "4 W at a mean 2.62 Å and 5 Si at a mean 2.90 Å"}, "guest_off_that_site_A": 0.53, "guest_to_neighbours_A": {"Si": [2.54, 2.54, 2.83, 2.97, 3.02, 3.02], "W": [2.64, 2.64, 2.88, 2.88]}, "largest_move_of_the_host_A": 0.38, "guest_Bader_charge_e": 0.3, "change_in_work_function_eV": -0.08, "segregation_energy_eV": -2.61}, "change_in_work_of_separation_eV_per_guest": {"r²SCAN": -0.81, "PBEsol": -0.6, "RPBE": -0.61}, "at_this_coverage": {"r²SCAN": {"J_m2": -0.13, "percent_of_the_clean_work": -3.1}}, "agreement": "The methods agree on the sign. In r²SCAN, PBEsol and RPBE it lowers the work of separation of the boundary. They span 0.21 eV, or 26% of the largest."}, "with_the_guest_left_where_that_cut_finds_it": "the same form"}, "structure": {"about": "The lowest form at the boundary, relaxed in r²SCAN, in Å, from the guest outwards. The boundary is normal to z.", "cell": [[8.029, -6.199, 0.0], [8.029, 6.199, 0.0], [0.0, 0.0, 28.349]], "atoms": "W 0.00 0.00 0.00; Si 1.48 2.06 0.00; Si -1.70 1.98 0.00; W 1.52 0.32 2.11; W 1.52 0.32 -2.11; W 1.49 -2.22 0.00; Si -0.13 -1.76 2.04; Si -0.13 -1.75 -2.04; W -1.74 0.32 2.09; W -1.74 0.32 -2.09; W -1.71 -2.18 0.00; Si 3.06 -0.15 0.00; Si -0.13 2.37 2.02; Si -0.13 2.37 -2.02; Si -3.30 -0.13 0.00; W -0.12 4.08 0.00; Si 3.10 -1.76 2.05; Si 3.10 -1.76 -2.05; Si -0.12 0.73 4.08; Si -0.12 0.73 -4.08; Si -0.12 -4.26 0.00; Si -3.33 -1.74 2.04; Si -3.33 -1.74 -2.04; Si 3.11 2.38 2.04; Si 3.11 2.38 -2.04; Si 1.50 -1.35 4.09; Si 1.50 -1.35 -4.09; Si -3.33 2.37 2.03; Si -3.33 2.37 -2.04; Si 1.49 -3.84 2.04; Si 1.49 -3.84 -2.04; Si -1.73 -1.34 4.09; Si -1.73 -1.34 -4.09; Si -1.72 -3.84 2.03; Si -1.72 -3.84 -2.03; Si 4.70 1.97 0.00; Si 1.49 4.47 2.03; Si 1.49 4.47 -2.04; W 4.69 0.32 2.06; W 4.69 0.32 -2.06; W 1.49 2.80 4.06; W 1.49 2.80 -4.06; W 4.69 -2.17 0.00; Si 3.12 0.76 4.08; Si 3.12 0.76 -4.08; Si -1.73 4.46 2.03; Si -1.73 4.46 -2.03; W -1.72 2.80 4.06; W -1.72 2.80 -4.06; Si -4.92 1.95 0.00; W -0.11 -3.39 4.06; W -0.11 -3.39 -4.06; Si -3.34 0.75 4.07; Si -3.34 0.75 -4.07; W -4.93 0.31 2.06; W -4.93 0.32 -2.07; W -4.92 -2.16 0.00; W 3.09 -3.40 4.07; W 3.09 -3.40 -4.07; W -0.12 -0.91 6.09; W -0.12 -0.91 -6.10; W -0.12 -5.88 2.07; W -0.12 -5.88 -2.07; W -3.32 -3.40 4.07; W -3.32 -3.40 -4.07; Si 6.30 -0.13 0.00; Si -0.12 4.85 4.07; Si -0.12 4.85 -4.08; Si 4.70 -1.34 4.07; Si 4.70 -1.34 -4.08; Si 1.49 1.15 6.10; Si 1.49 1.15 -6.10; Si -1.72 1.15 6.10; Si -1.72 1.15 -6.10; Si -4.93 -1.34 4.08; Si -4.93 -1.34 -4.08; Si -6.54 -0.13 0.00; Si -0.12 3.23 6.07; Si -0.12 3.23 -6.08; W 3.10 -0.91 6.09; W 3.10 -0.91 -6.10; Si 1.49 -2.97 6.08; Si 1.49 -2.97 -6.08; Si -1.72 -2.97 6.08; Si -1.72 -2.97 -6.08; W -3.33 -0.91 6.09; W -3.33 -0.91 -6.10; Si 6.31 0.74 4.06; Si 6.31 0.74 -4.07; Si 3.09 3.23 6.07; Si 3.10 3.23 -6.08; Si -3.33 3.23 6.07; Si -3.33 3.23 -6.08; Si -6.54 0.74 4.07; Si -6.54 0.74 -4.07; Si 4.71 1.15 6.10; Si 4.71 1.15 -6.10; Si -0.12 -5.05 6.10; Si -0.11 -5.05 -6.10; Si -4.94 1.15 6.10; Si -4.94 1.15 -6.10; Si 1.49 -0.47 8.10; Si 1.49 -0.47 -8.10; W -0.12 1.58 8.10; W -0.11 1.58 -8.11; Si -1.72 -0.47 8.10; Si -1.72 -0.47 -8.10; Si -0.12 -2.56 8.12; Si -0.11 -2.56 -8.12; W 6.31 -0.91 6.09; W 6.31 -0.91 -6.09; W 3.10 1.58 8.11; W 3.10 1.58 -8.11; W -3.33 1.58 8.11; W -3.33 1.58 -8.11; W -6.54 -0.91 6.09; W -6.54 -0.91 -6.09; Si 1.49 3.64 8.12; Si 1.49 3.64 -8.12; Si 3.10 -2.55 8.12; Si 3.10 -2.55 -8.12; Si -1.72 3.64 8.12; Si -1.72 3.64 -8.12; Si -3.33 -2.55 8.12; Si -3.33 -2.55 -8.12; Si 4.70 -0.48 8.10; Si 4.70 -0.48 -8.10; W 1.49 -4.62 8.11; W 1.49 -4.62 -8.11; W -1.72 -4.62 8.11; W -1.72 -4.62 -8.11; Si -4.93 -0.48 8.10; Si -4.93 -0.48 -8.10; Si -0.12 5.72 8.10; Si -0.11 5.72 -8.10; Si -0.12 -0.07 10.13; Si -0.11 -0.07 -10.13; Si 1.49 2.02 10.12; Si 1.49 2.02 -10.12; W 1.49 -2.12 10.13; W 1.49 -2.12 -10.13; Si -1.72 2.02 10.12; Si -1.72 2.02 -10.12; W -1.72 -2.12 10.13; W -1.72 -2.12 -10.13; Si 3.10 -0.07 10.13; Si 3.10 -0.07 -10.13; Si -3.33 -0.07 10.13; Si -3.33 -0.07 -10.13; W -0.12 4.08 10.13; W -0.11 4.08 -10.13; Si -0.12 -4.18 10.12; Si -0.11 -4.18 -10.12; Si 4.70 2.02 10.12; Si 4.70 2.02 -10.12; W 4.70 -2.12 10.13; W 4.70 -2.12 -10.13; Si -4.93 2.02 10.12; Si -4.93 2.02 -10.12; W -4.93 -2.12 10.13; W -4.93 -2.12 -10.13; Si 6.31 -0.07 10.13; Si 6.31 -0.07 -10.13; Si -6.54 -0.07 10.13; Si -6.54 -0.07 -10.13; W 1.49 0.36 12.13; W 1.49 0.36 -12.14; W -1.72 0.36 12.13; W -1.72 0.36 -12.14; Si -0.12 -1.69 12.15; Si -0.11 -1.69 -12.15; Si -0.12 2.42 12.15; Si -0.11 2.42 -12.15; Si 3.10 -1.69 12.15; Si 3.10 -1.69 -12.15; Si -3.33 -1.69 12.15; Si -3.33 -1.69 -12.15; Si 3.10 2.42 12.15; Si 3.10 2.42 -12.15; Si 1.49 -3.78 12.15; Si 1.49 -3.78 -12.15; Si -3.33 2.42 12.15; Si -3.33 2.42 -12.15; Si -1.72 -3.78 12.15; Si -1.72 -3.78 -12.15; W 4.70 0.36 12.13; W 4.70 0.36 -12.14; Si 1.49 4.51 12.15; Si 1.49 4.51 -12.15; Si -1.72 4.51 12.15; Si -1.72 4.51 -12.15; W -4.93 0.36 12.13; W -4.93 0.36 -12.14; W -0.12 -5.84 12.13; W -0.11 -5.84 -12.14; Si -0.11 0.83 14.17; Si 1.49 -1.31 14.17; Si -1.72 -1.31 14.17; Si 3.10 0.83 14.17; W 1.49 2.85 14.17; W -1.72 2.85 14.17; W -0.12 -3.35 14.17; Si -3.33 0.83 14.17; W 3.10 -3.35 14.17; W -3.33 -3.35 14.17; Si 4.70 -1.31 14.17; Si -0.11 4.89 14.17; Si -4.93 -1.31 14.17; Si 6.31 0.83 14.17; Si -6.54 0.83 14.17"}, "run_times": ["relaxations with the learned potential PET-MAD, which propose the guest's sites, 3 runs (81 to 210 atoms): 35 to 251 s each on 16 vCPUs (AMD EPYC).", "r²SCAN relaxation, 14 runs (81 to 210 atoms): 54 to 589 s each on 8 vCPUs (AMD EPYC, Intel Xeon).", "r²SCAN single point, with a search for lower electronic states, in the DFT code, 4 runs (81 atoms): 194 to 256 s each on 8 vCPUs (AMD EPYC).", "PBEsol stresses of the perfect crystal, for its lattice, in the DFT code (3 atoms): 22 s on 16 vCPUs (AMD EPYC).", "PBEsol single point, with a search for lower electronic states, in the DFT code, 4 runs (81 atoms): 87 to 151 s each on 8 vCPUs (AMD EPYC).", "RPBE stresses of the perfect crystal, for its lattice, in the DFT code (3 atoms): 25 s on 16 vCPUs (AMD EPYC).", "RPBE single point, with a search for lower electronic states, in the DFT code, 4 runs (81 atoms): 119 to 165 s each on 8 vCPUs (AMD EPYC).", "r²SCAN single point, with a search for lower electronic states, in the DFT code, 5 runs (210 atoms): 582 to 1,101 s each on 16 vCPUs (AMD EPYC, Intel Xeon).", "PBEsol single point, with a search for lower electronic states, in the DFT code (210 atoms): 485 s on 16 vCPUs (AMD EPYC).", "PBEsol single point, with a search for lower electronic states, in the DFT code, 3 runs (210 atoms): 21 to 32 s each on one H200.", "RPBE single point, with a search for lower electronic states, in the DFT code (210 atoms): 410 s on 16 vCPUs (AMD EPYC).", "RPBE single point, with a search for lower electronic states, in the DFT code, 3 runs (210 atoms): 19 to 38 s each on one H200.", "r²SCAN single point, with a search for lower electronic states, in the DFT code, 2 runs (210 atoms): 44 to 52 s each on one H200.", "r²SCAN relaxation (432 atoms): 17 s on one H100.", "r²SCAN single point, with a search for lower electronic states, in the DFT code, 2 runs (432 atoms): 44 to 51 s each on one H100.", "PBEsol single point, with a search for lower electronic states, in the DFT code, 2 runs (432 atoms): 22 to 29 s each on one H100.", "RPBE single point, with a search for lower electronic states, in the DFT code, 2 runs (432 atoms): 22 to 31 s each on one H100."]}